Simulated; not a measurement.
{"formula": "Li2InSbI6", "space_group": "R-3", "property": "electric field gradients and quadrupole couplings", "method": {"name": "r²SCAN+rVV10", "program": "dft", "known_error": "In our tests on 74 crystals, 83 quadrupole couplings of various elements lay typically 10% from the measured ones, and within 25% four times in five, though small ones can be far off."}, "notes": ["The gradients are for atoms at rest. Vzz is the tensor's principal value of largest size. A coupling is the size of eQVzz/h, for the isotope's tabulated quadrupole moment Q (Stone, IAEA, INDC(NDS)-0833, 2021).", "Spin–orbit coupling is left out, which can move the gradients at and beside In, Sb and I. In our tests it moved some heavy elements' by next to nothing, and Bi's in Bi₂Se₃ by over half.", "The remaining notes are on the crystal's structure and ground state.", "The gap of a halide in r²SCAN+rVV10 is typically 25 to 35% too narrow, by our tests.", "With spin–orbit coupling a gap in r²SCAN+rVV10 is usually too narrow, so it needn't be nearer the real one than the gap without."], "values": {"sites": {"Li": {"Vzz_1e21_V_per_m2": 0.0}, "In": {"Vzz_1e21_V_per_m2": -2.25, "asymmetry": 0.0, "isotope": "115In", "quadrupole_coupling_size_MHz": 41.9, "highest_NQR_line_MHz": 6.99}, "Sb": {"Vzz_1e21_V_per_m2": 1.05, "asymmetry": 0.0, "isotope": "121Sb", "quadrupole_coupling_size_MHz": 13.8, "highest_NQR_line_MHz": 4.13}, "I": {"Vzz_1e21_V_per_m2": 35.7, "asymmetry": 0.22, "Vzz_axis": "towards a neighbouring Sb", "isotope": "127I", "quadrupole_coupling_size_MHz": 594, "highest_NQR_line_MHz": 176}}}, "structure": {"cell": {"a": 7.441, "c": 23.564}, "sites": [["Li", "6c", 0, 0, 0.1673], ["In", "3a", 0, 0, 0], ["Sb", "3b", 0, 0, 0.5], ["I", "18f", -0.0043, 0.3238, 0.7602]], "relaxed_in": "r²SCAN+rVV10", "starting_structure": "a calculated one from the Alexandria database"}, "ground_state": {"method": "r²SCAN+rVV10", "program": "dft", "energy_above_hull_meV_per_atom": 72, "magnetic_order": "none"}, "notes_on_the_results": {"notes": ["By Löwdin's projections, I's p orbital along the axis of Vzz holds 1.59 electrons, and the two across it 1.89 each on average. These counts move charge from anions to cations, so they compare only between sites with like neighbours, and to about 0.03 electron. In our tests such counts followed large changes of a gradient, but not always those of about 10%.", "At Li, Vzz is under 0.005 in size, and is counted as zero."]}, "run_times": {"this_property": ["r²SCAN+rVV10 single point with electric field gradients (10 atoms, 100 k-points): 14 s on 4 vCPUs (AMD EPYC).", "r²SCAN+rVV10 single point (10 atoms, 100 k-points): 17 s on 4 vCPUs (AMD EPYC).", "Together these used 2.1 vCPU-minutes."]}}